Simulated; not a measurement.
{"formula": "Rb2AuTaTe4", "space_group": "Fddd", "property": "Bader charges", "method": {"name": "r²SCAN+rVV10, with Bader's analysis of the density", "program": "our DFT code", "known_error": "In our tests on over 100 crystals, our DFT code's and VASP's mean charges of an element differed by 0.01 e in the median, and by about 0.3 e at most, in perchlorates, where our DFT code's match a calculation with all the electrons."}, "notes": ["A Bader charge is not an oxidation state: in a salt it's usually smaller, and in an alloy it also counts how the atoms share the space.", "Our own script averages the atoms' charges, and gives any maximum of the density on a bond between two like atoms of a non-metal or metalloid to those atoms.", "The values leave out spin–orbit coupling.", "The remaining notes are on the crystal's structure and ground state.", "Without spin–orbit coupling, a narrow gap in r²SCAN+rVV10 of a compound of Sb, Te, Hg or Tl can be too wide as well as too narrow."], "structure": {"origin_choice": 2, "cell": {"a": 6.14, "b": 14.742, "c": 26.264}, "sites": [["Rb", "16g", 0.125, 0.125, 0.3078], ["Au", "8a", 0.125, 0.125, 0.125], ["Ta", "8b", 0.125, 0.125, 0.625], ["Te", "32h", 0.1103, 0.2703, 0.8151]], "relaxed_in": "r²SCAN+rVV10", "starting_structure": "a calculated one from the Alexandria database"}, "values": {"mean_charges_e": {"Rb": 0.82, "Au": -0.43, "Ta": 1.43, "Te": -0.66}, "mean_basin_volumes_Å3": {"Rb": 30.8, "Au": 27.6, "Ta": 18.0, "Te": 47.2}}, "ground_state": {"method": "r²SCAN+rVV10", "program": "our DFT code", "energy_above_hull_meV_per_atom": 4, "magnetic_order": "none"}, "run_times": {"this_property": ["Our DFT code, r²SCAN+rVV10 single point with Bader charges (16 atoms, 80 k-points): 31 s on 16 vCPUs (Intel Xeon)."]}}